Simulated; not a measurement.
{"formula": "Rb2MnAlSe4", "space_group": "Fddd", "property": "electric field gradients and quadrupole couplings", "method": {"name": "r²SCAN+rVV10", "program": "dft", "known_error": "In our tests on 74 crystals, none a known magnet or with a U, 83 quadrupole couplings lay typically 10% from the measured ones, but small ones can be far off, and in four salts with nearly degenerate d orbitals Fe's Mössbauer splittings were mostly 1.6 to 3 times too large."}, "notes": ["The gradients are for atoms at rest. Vzz is the tensor's principal value of largest size. A coupling is the size of eQVzz/h, for the isotope's tabulated quadrupole moment Q (Stone, IAEA, INDC(NDS)-0833, 2021).", "The gradients are those of the magnetic state, whose order, uneven filling of the orbitals or slight distortion can give a site a gradient or an asymmetry that the structure's symmetry forbids. Where it makes a site's atoms differ, the largest is given. An NQR line leaves out the hyperfine field of that order, which would split it.", "The remaining notes are on the crystal's structure and ground state.", "Without a U, r²SCAN+rVV10 can turn an insulating sulfide or selenide with moments into a metal, as r²SCAN did GaV₄S₈ in our tests, though most such metals had no gap in HSE06 either.", "r²SCAN+rVV10 can give a metal moments that are too large, or that the real one lacks, and can choose the wrong order."], "caution": "Some of these results are doubtful; see the notes after them.", "values": {"sites": {"Rb": {"Vzz_1e21_V_per_m2": 3.18, "asymmetry": 0.45, "isotope": "87Rb", "quadrupole_coupling_size_MHz": 10.2, "highest_NQR_line_MHz": 5.3}, "Mn": {"Vzz_1e21_V_per_m2": 0.5, "asymmetry": 0.69, "isotope": "55Mn", "quadrupole_coupling_size_MHz": 3.96, "highest_NQR_line_MHz": 1.1}, "Al": {"Vzz_1e21_V_per_m2": 0.64, "asymmetry": 0.71, "Vzz_axis": "along c", "isotope": "27Al", "quadrupole_coupling_size_MHz": 2.26, "highest_NQR_line_MHz": 0.628}, "Se": {"Vzz_1e21_V_per_m2": -13.3, "asymmetry": 0.64}}}, "structure": {"origin_choice": 2, "cell": {"a": 6.031, "b": 13.902, "c": 23.176}, "sites": [["Rb", "16g", 0.125, 0.125, 0.3043], ["Mn", "8a", 0.125, 0.125, 0.125], ["Al", "8b", 0.125, 0.125, 0.625], ["Se", "32h", 0.1197, 0.2742, 0.8209]], "relaxed_in": "r²SCAN+rVV10", "starting_structure": "a calculated one from the Alexandria database"}, "ground_state": {"method": "r²SCAN+rVV10", "program": "dft", "energy_above_hull_meV_per_atom": 74, "magnetic_order": "ferromagnetic", "kind_of_order_is_decided_in_this_method": false}, "notes_on_the_results": {"notes": ["By Löwdin's projections, Al's p orbital along the axis of Vzz holds 0.58 electrons, and the two across it 0.61 each on average. These counts move charge from anions to cations, so they compare only between sites with like neighbours, and to about 0.03 electron. In our tests an imbalance of under 0.2 electron followed the gradient poorly.", "At Rb, Mn and Se, a coarser mesh of k-points may change the gradient by up to a quarter, or by 0.04 × 10²¹ V/m² where it is small.", "The remaining notes are on the crystal's structure and ground state.", "The magnetic order is undecided, since the lowest states are too close to rank with confidence."]}, "run_times": {"this_property": ["r²SCAN+rVV10 single point with electric field gradients, 2 runs (16 atoms, spin-polarised): 57 s (225 k-points) and 4.3 min (540 k-points) on 16 vCPUs (Intel Xeon).", "r²SCAN+rVV10 single point (16 atoms, 256 k-points, spin-polarised): 2.8 min on 16 vCPUs (Intel Xeon).", "Together these used 2.1 vCPU-hours."]}}